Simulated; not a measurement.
{"material": "amorphous Ca₀.₈Ta₀.₂O₁.₃ on GaN", "family": "amorphous insulators on GaN and silicon carbide", "design": {"channel": "GaN", "host": "Ca", "guest": "Ta", "share": 0.2, "nitrogen": 0}, "what": "one periodic stack of amorphous Ca₀.₈Ta₀.₂O₁.₃ and GaN(0001), with two interfaces", "formula": "Ca40Ga120Ta10H18N120O74", "method": "Quenched from the melt with the learned potential PET-MAD, and partly relaxed in r²SCAN with the channel's inner planes held. The barriers use this stack's line-up, HSE06 edges for the channel, and dielectric-dependent PBE0 edges for the vibrating glass. The channel is two mirrored halves, whose backs are capped with hydrogen and face each other across a gap.", "check_against_measurements": {"summary": "Barriers for holes were compared with 18 photoemission values from three groups, mostly of simple oxides on GaN. A change of insulator within one group's values was 0.63 eV off, against 1.03 eV for predicting no change, but among the metal oxides alone it was hardly better than predicting no change. Barriers for electrons failed the same check (1.6 eV off, no better than no change), and oxynitrides, the interface's own dipole and the other properties are unchecked.", "properties": {"barrier for holes": {"bar": "missed, with an error in a change of 0.63 eV, where 0.5 was allowed and predicting no change gives 1.03", "least_change_taken_as_resolved": "0.65 eV"}}, "failed": {"barrier for electrons": "an error in a change of 1.63 eV, against a bar of 0.50 and 1.60 for predicting no change"}}, "known_limit": "Against 12 measured cases on GaN and SiC, ten of this method's conduction edges were within about 0.8 eV, as often high as low. MgO's was about 3 eV too low, and that of an oxide of Al and Ti 1.5 eV too high. So a change in the barrier for electrons between insulators was no better than predicting none.", "caveats": ["By our own rule, a cell is partly crystallised if its cations' strongest Bragg peak is over half a perfect crystal's. Glassy ones have 0.15 to 0.4 of it, and some lie between.", "The hybrid's gaps of these glasses can miss those of real films by about 2 eV either way. Silica's is 9.9 eV against a measured 8.9 (Afanas'ev and Stesmans, 2000), and MgO's barriers on GaN are 2.3 eV for holes and 0.1 for electrons, against a measured 1.2 and 2.8 (Supardan and colleagues, 2019)."], "quench_ps": 13.8, "partly_crystallised": false, "strongest_bragg_peak_of_the_cations": 0.323, "barriers_ev": {"electrons": 1.249, "holes": 1.085}, "r2scan_gap_at_one_k_point_ev": 2.325, "largest_force_left_ev_angstrom": 0.244, "structure_from_learned_potential": {"lattice_angstrom": [[9.567, 5.524, 0.0], [-9.567, 5.524, 0.0], [0.0, 0.0, 51.783]], "sites_fractional": [["Ga", 0.002, 0.5027, 0.5418], ["Ga", 0.173, 0.8417, 0.5431], ["Ga", 0.9868, 0.9967, 0.5431], ["Ga", 0.1892, 0.3387, 0.5396], ["Ga", 0.325, 0.6652, 0.5453], ["Ga", 0.3345, 0.1631, 0.5434], ["Ga", 0.4755, 0.4851, 0.542], ["Ga", 0.6573, 0.8292, 0.5441], ["Ga", 0.505, 0.0033, 0.542], ["Ga", 0.6626, 0.3489, 0.5436], ["Ga", 0.8339, 0.6653, 0.5334], ["Ga", 0.8397, 0.1777, 0.5441], ["N", 0.1652, 0.6723, 0.53], ["N", 0.3376, 0.0019, 0.529], ["N", 0.1631, 0.1579, 0.5305], ["N", 0.3347, 0.5135, 0.5268], ["N", 0.4942, 0.8303, 0.5305], ["N", 0.4934, 0.3317, 0.529], ["N", 0.6593, 0.659, 0.5315], ["N", 0.8225, 0.0008, 0.5302], ["N", 0.6712, 0.1799, 0.5317], ["N", 0.8337, 0.4986, 0.5279], ["N", 0.0007, 0.8363, 0.5296], ["N", 0.0123, 0.3368, 0.5305], ["Ga", 0.1677, 0.6678, 0.4925], ["Ga", 0.3343, 0.0004, 0.4918], ["Ga", 0.1666, 0.1649, 0.4921], ["Ga", 0.3335, 0.5027, 0.4905], ["Ga", 0.4981, 0.832, 0.4927], ["Ga", 0.4992, 0.3327, 0.4917], ["Ga", 0.6627, 0.6659, 0.4916], ["Ga", 0.8313, 0.0004, 0.4925], ["Ga", 0.6675, 0.1685, 0.4929], ["Ga", 0.8333, 0.497, 0.4905], ["Ga", 0.0035, 0.8364, 0.4912], ["Ga", 0.0015, 0.3333, 0.4923], ["N", 0.0, 0.5, 0.4793], ["N", 0.1667, 0.8333, 0.4793], ["N", 0.0, 0.0, 0.4793], ["N", 0.1667, 0.3333, 0.4793], ["N", 0.3333, 0.6667, 0.4793], ["N", 0.3333, 0.1667, 0.4793], ["N", 0.5, 0.5, 0.4793], ["N", 0.6667, 0.8333, 0.4793], ["N", 0.5, 0.0, 0.4793], ["N", 0.6667, 0.3333, 0.4793], ["N", 0.8333, 0.6667, 0.4793], ["N", 0.8333, 0.1667, 0.4793], ["Ga", 0.0, 0.5, 0.4415], ["Ga", 0.1667, 0.8333, 0.4415], ["Ga", 0.0, 0.0, 0.4415], ["Ga", 0.1667, 0.3333, 0.4415], ["Ga", 0.3333, 0.6667, 0.4415], ["Ga", 0.3333, 0.1667, 0.4415], ["Ga", 0.5, 0.5, 0.4415], ["Ga", 0.6667, 0.8333, 0.4415], ["Ga", 0.5, 0.0, 0.4415], ["Ga", 0.6667, 0.3333, 0.4415], ["Ga", 0.8333, 0.6667, 0.4415], ["Ga", 0.8333, 0.1667, 0.4415], ["N", 0.1667, 0.6667, 0.4292], ["N", 0.3333, 1.0, 0.4292], ["N", 0.1667, 0.1667, 0.4292], ["N", 0.3333, 0.5, 0.4292], ["N", 0.5, 0.8333, 0.4292], ["N", 0.5, 0.3333, 0.4292], ["N", 0.6667, 0.6667, 0.4292], ["N", 0.8333, 1.0, 0.4292], ["N", 0.6667, 0.1667, 0.4292], ["N", 0.8333, 0.5, 0.4292], ["N", 0.0, 0.8333, 0.4292], ["N", 1.0, 0.3333, 0.4292], ["Ga", 0.1667, 0.6667, 0.3914], ["Ga", 0.3333, 1.0, 0.3914], ["Ga", 0.1667, 0.1667, 0.3914], ["Ga", 0.3333, 0.5, 0.3914], ["Ga", 0.5, 0.8333, 0.3914], ["Ga", 0.5, 0.3333, 0.3914], ["Ga", 0.6667, 0.6667, 0.3914], ["Ga", 0.8333, 1.0, 0.3914], ["Ga", 0.6667, 0.1667, 0.3914], ["Ga", 0.8333, 0.5, 0.3914], ["Ga", 0.0, 0.8333, 0.3914], ["Ga", 1.0, 0.3333, 0.3914], ["N", 0.0, 0.5, 0.379], ["N", 0.1667, 0.8333, 0.379], ["N", 0.0, 0.0, 0.379], ["N", 0.1667, 0.3333, 0.379], ["N", 0.3333, 0.6667, 0.379], ["N", 0.3333, 0.1667, 0.379], ["N", 0.5, 0.5, 0.379], ["N", 0.6667, 0.8333, 0.379], ["N", 0.5, 0.0, 0.379], ["N", 0.6667, 0.3333, 0.379], ["N", 0.8333, 0.6667, 0.379], ["N", 0.8333, 0.1667, 0.379], ["Ga", 0.0, 0.5, 0.3412], ["Ga", 0.1667, 0.8333, 0.3412], ["Ga", 0.0, 0.0, 0.3412], ["Ga", 0.1667, 0.3333, 0.3412], ["Ga", 0.3333, 0.6667, 0.3412], ["Ga", 0.3333, 0.1667, 0.3412], ["Ga", 0.5, 0.5, 0.3412], ["Ga", 0.6667, 0.8333, 0.3412], ["Ga", 0.5, 0.0, 0.3412], ["Ga", 0.6667, 0.3333, 0.3412], ["Ga", 0.8333, 0.6667, 0.3412], ["Ga", 0.8333, 0.1667, 0.3412], ["N", 0.1667, 0.6667, 0.3288], ["N", 0.3333, 1.0, 0.3288], ["N", 0.1667, 0.1667, 0.3288], ["N", 0.3333, 0.5, 0.3288], ["N", 0.5, 0.8333, 0.3288], ["N", 0.5, 0.3333, 0.3288], ["N", 0.6667, 0.6667, 0.3288], ["N", 0.8333, 1.0, 0.3288], ["N", 0.6667, 0.1667, 0.3288], ["N", 0.8333, 0.5, 0.3288], ["N", 0.0, 0.8333, 0.3288], ["N", 1.0, 0.3333, 0.3288], ["H", 0.3333, 1.0, 0.3091], ["H", 0.1667, 0.1667, 0.3091], ["H", 0.3333, 0.5, 0.3091], ["H", 0.5, 0.8333, 0.3091], ["H", 0.6667, 0.6667, 0.3091], ["H", 0.6667, 0.1667, 0.3091], ["H", 0.8333, 0.5, 0.3091], ["H", 0.0, 0.8333, 0.3091], ["H", 1.0, 0.3333, 0.3091], ["Ga", 0.0062, 0.4978, 0.9971], ["Ga", 0.1724, 0.8378, 0.9986], ["Ga", 0.9822, 0.9823, 0.9969], ["Ga", 0.1608, 0.3242, 0.0014], ["Ga", 0.3283, 0.6607, 0.9984], ["Ga", 0.3291, 0.1659, 0.9993], ["Ga", 0.5087, 0.5212, 0.9999], ["Ga", 0.6603, 0.8177, 0.9994], ["Ga", 0.5016, 0.9988, 0.0009], ["Ga", 0.6656, 0.34, 0.998], ["Ga", 0.8391, 0.6622, 0.0074], ["Ga", 0.8267, 0.1655, 0.9981], ["N", 0.1667, 0.6676, 0.0114], ["N", 0.3362, 0.0029, 0.0127], ["N", 0.1555, 0.1525, 0.0114], ["N", 0.3316, 0.4969, 0.012], ["N", 0.497, 0.8272, 0.0116], ["N", 0.4967, 0.3414, 0.0106], ["N", 0.6768, 0.6665, 0.0156], ["N", 0.8228, 0.9939, 0.0113], ["N", 0.6634, 0.1711, 0.0118], ["N", 0.8398, 0.4961, 0.0126], ["N", 0.0036, 0.8325, 0.0123], ["N", 0.9963, 0.3302, 0.0124], ["Ga", 0.1664, 0.6665, 0.0492], ["Ga", 0.3338, 0.0005, 0.05], ["Ga", 0.1651, 0.1641, 0.0494], ["Ga", 0.3331, 0.4998, 0.0499], ["Ga", 0.4993, 0.8322, 0.0496], ["Ga", 0.4997, 0.3345, 0.049], ["Ga", 0.6666, 0.6668, 0.0522], ["Ga", 0.8322, 0.9997, 0.0491], ["Ga", 0.6668, 0.1675, 0.0495], ["Ga", 0.8345, 0.497, 0.0505], ["Ga", 0.0029, 0.8361, 0.0505], ["Ga", 0.9988, 0.333, 0.0497], ["N", 0.0, 0.5, 0.0625], ["N", 0.1667, 0.8333, 0.0625], ["N", 0.0, 0.0, 0.0625], ["N", 0.1667, 0.3333, 0.0625], ["N", 0.3333, 0.6667, 0.0625], ["N", 0.3333, 0.1667, 0.0625], ["N", 0.5, 0.5, 0.0625], ["N", 0.6667, 0.8333, 0.0625], ["N", 0.5, 0.0, 0.0625], ["N", 0.6667, 0.3333, 0.0625], ["N", 0.8333, 0.6667, 0.0625], ["N", 0.8333, 0.1667, 0.0625], ["Ga", 0.0, 0.5, 0.1003], ["Ga", 0.1667, 0.8333, 0.1003], ["Ga", 0.0, 0.0, 0.1003], ["Ga", 0.1667, 0.3333, 0.1003], ["Ga", 0.3333, 0.6667, 0.1003], ["Ga", 0.3333, 0.1667, 0.1003], ["Ga", 0.5, 0.5, 0.1003], ["Ga", 0.6667, 0.8333, 0.1003], ["Ga", 0.5, 0.0, 0.1003], ["Ga", 0.6667, 0.3333, 0.1003], ["Ga", 0.8333, 0.6667, 0.1003], ["Ga", 0.8333, 0.1667, 0.1003], ["N", 0.1667, 0.6667, 0.1127], ["N", 0.3333, 1.0, 0.1127], ["N", 0.1667, 0.1667, 0.1127], ["N", 0.3333, 0.5, 0.1127], ["N", 0.5, 0.8333, 0.1127], ["N", 0.5, 0.3333, 0.1127], ["N", 0.6667, 0.6667, 0.1127], ["N", 0.8333, 1.0, 0.1127], ["N", 0.6667, 0.1667, 0.1127], ["N", 0.8333, 0.5, 0.1127], ["N", 0.0, 0.8333, 0.1127], ["N", 1.0, 0.3333, 0.1127], ["Ga", 0.1667, 0.6667, 0.1505], ["Ga", 0.3333, 1.0, 0.1505], ["Ga", 0.1667, 0.1667, 0.1505], ["Ga", 0.3333, 0.5, 0.1505], ["Ga", 0.5, 0.8333, 0.1505], ["Ga", 0.5, 0.3333, 0.1505], ["Ga", 0.6667, 0.6667, 0.1505], ["Ga", 0.8333, 1.0, 0.1505], ["Ga", 0.6667, 0.1667, 0.1505], ["Ga", 0.8333, 0.5, 0.1505], ["Ga", 0.0, 0.8333, 0.1505], ["Ga", 1.0, 0.3333, 0.1505], ["N", 0.0, 0.5, 0.1628], ["N", 0.1667, 0.8333, 0.1628], ["N", 0.0, 0.0, 0.1628], ["N", 0.1667, 0.3333, 0.1628], ["N", 0.3333, 0.6667, 0.1628], ["N", 0.3333, 0.1667, 0.1628], ["N", 0.5, 0.5, 0.1628], ["N", 0.6667, 0.8333, 0.1628], ["N", 0.5, 0.0, 0.1628], ["N", 0.6667, 0.3333, 0.1628], ["N", 0.8333, 0.6667, 0.1628], ["N", 0.8333, 0.1667, 0.1628], ["Ga", 0.0, 0.5, 0.2006], ["Ga", 0.1667, 0.8333, 0.2006], ["Ga", 0.0, 0.0, 0.2006], ["Ga", 0.1667, 0.3333, 0.2006], ["Ga", 0.3333, 0.6667, 0.2006], ["Ga", 0.3333, 0.1667, 0.2006], ["Ga", 0.5, 0.5, 0.2006], ["Ga", 0.6667, 0.8333, 0.2006], ["Ga", 0.5, 0.0, 0.2006], ["Ga", 0.6667, 0.3333, 0.2006], ["Ga", 0.8333, 0.6667, 0.2006], ["Ga", 0.8333, 0.1667, 0.2006], ["N", 0.1667, 0.6667, 0.213], ["N", 0.3333, 1.0, 0.213], ["N", 0.1667, 0.1667, 0.213], ["N", 0.3333, 0.5, 0.213], ["N", 0.5, 0.8333, 0.213], ["N", 0.5, 0.3333, 0.213], ["N", 0.6667, 0.6667, 0.213], ["N", 0.8333, 1.0, 0.213], ["N", 0.6667, 0.1667, 0.213], ["N", 0.8333, 0.5, 0.213], ["N", 0.0, 0.8333, 0.213], ["N", 1.0, 0.3333, 0.213], ["H", 0.3333, 1.0, 0.2327], ["H", 0.1667, 0.1667, 0.2327], ["H", 0.3333, 0.5, 0.2327], ["H", 0.5, 0.8333, 0.2327], ["H", 0.6667, 0.6667, 0.2327], ["H", 0.6667, 0.1667, 0.2327], ["H", 0.8333, 0.5, 0.2327], ["H", 0.0, 0.8333, 0.2327], ["H", 1.0, 0.3333, 0.2327], ["O", 0.8472, 0.047, 0.8477], ["O", 0.3236, 0.3798, 0.569], ["Ca", 0.2538, 0.9005, 0.6579], ["O", 0.9023, 0.208, 0.7987], ["O", 0.2973, 0.6956, 0.7237], ["Ca", 0.0695, 0.9422, 0.6042], ["Ca", 0.6687, 0.8572, 0.7255], ["O", 0.5048, 0.5036, 0.8019], ["O", 0.6633, 0.4845, 0.674], ["O", 0.0879, 0.0708, 0.7951], ["Ca", 0.8268, 0.4714, 0.8128], ["O", 0.4048, 0.3015, 0.644], ["O", 0.787, 0.7417, 0.8539], ["O", 0.5187, 0.7114, 0.7631], ["Ca", 0.3332, 0.5383, 0.739], ["Ca", 0.4582, 0.5672, 0.8971], ["Ca", 0.1858, 0.001, 0.7624], ["Ca", 0.3659, 0.9192, 0.7214], ["O", 0.0224, 0.5009, 0.9616], ["O", 0.5213, 0.9947, 0.5776], ["O", 0.0816, 0.9736, 0.6622], ["O", 0.339, 0.1596, 0.9638], ["O", 0.1175, 0.6746, 0.667], ["O", 0.8954, 0.3574, 0.8479], ["O", 0.6568, 0.4566, 0.8446], ["O", 0.7841, 0.6576, 0.8035], ["Ca", 0.1115, 0.3778, 0.5939], ["O", 0.3703, 0.0672, 0.6871], ["Ca", 0.7762, 0.549, 0.8832], ["O", 0.0072, 0.4466, 0.6255], ["Ta", 0.6321, 0.601, 0.8328], ["O", 0.3, 0.5591, 0.6425], ["Ca", 0.7793, 0.0008, 0.5978], ["O", 0.4186, 0.0881, 0.76], ["Ca", 0.3472, 0.225, 0.711], ["O", 0.1957, 0.8746, 0.5783], ["Ta", 0.4088, 0.0279, 0.6014], ["O", 0.0335, 0.3259, 0.92], ["O", 0.7688, 0.7267, 0.7039], ["Ta", 0.2086, 0.1615, 0.6491], ["O", 0.1294, 0.3139, 0.84], ["Ca", 0.8988, 0.9031, 0.8183], ["O", 0.9085, 0.9214, 0.9638], ["Ca", 0.5567, 0.2386, 0.6634], ["Ca", 0.7937, 0.3445, 0.5993], ["Ca", 0.8264, 0.3512, 0.9403], ["O", 0.8469, 0.5268, 0.7203], ["Ta", 0.7137, 0.0192, 0.6733], ["O", 0.5583, 0.8995, 0.6921], ["O", 0.8256, 0.855, 0.7641], ["O", 0.8669, 0.2065, 0.5795], ["Ca", 0.4556, 0.7941, 0.9363], ["O", 0.5048, 0.1702, 0.9247], ["O", 0.6648, 0.426, 0.5765], ["Ca", 0.7767, 0.2838, 0.7231], ["Ca", 0.9512, 0.1045, 0.762], ["O", 0.2746, 0.0518, 0.6261], ["O", 0.2376, 0.4519, 0.7812], ["O", 0.1226, 0.1184, 0.7326], ["O", 0.3774, 0.151, 0.5776], ["Ca", 0.0426, 0.234, 0.7049], ["O", 0.1416, 0.307, 0.9663], ["O", 0.4909, 0.9771, 0.9648], ["O", 0.2831, 0.6219, 0.5799], ["Ta", 0.1243, 0.5214, 0.6541], ["Ca", 0.5032, 0.3578, 0.9397], ["Ca", 0.5537, 0.3329, 0.764], ["Ca", 0.9239, 0.6658, 0.7569], ["Ca", 0.1146, 0.677, 0.6002], ["O", 0.7297, 0.3247, 0.7791], ["O", 0.6157, 0.7966, 0.9095], ["O", 0.5625, 0.177, 0.6188], ["O", 0.2494, 0.5918, 0.9117], ["O", 0.644, 0.781, 0.8108], ["O", 0.3495, 0.8578, 0.621], ["Ta", 0.6693, 0.6962, 0.7773], ["Ca", 0.3923, 0.6335, 0.8022], ["O", 0.4968, 0.6202, 0.8529], ["O", 0.1154, 0.1983, 0.6235], ["O", 0.9362, 0.9606, 0.5768], ["O", 0.7357, 0.0686, 0.7443], ["O", 0.9387, 0.5391, 0.9058], ["Ta", 0.198, 0.4554, 0.9406], ["Ca", 0.4483, 0.4971, 0.6634], ["O", 0.0123, 0.6019, 0.7884], ["O", 0.8552, 0.0189, 0.6933], ["O", 0.8163, 0.1704, 0.9633], ["O", 0.9236, 0.7209, 0.616], ["Ca", 0.9649, 0.1286, 0.9448], ["O", 0.1896, 0.8672, 0.9639], ["Ca", 0.4591, 0.3497, 0.6016], ["O", 0.6357, 0.5436, 0.9126], ["Ca", 0.7947, 0.6908, 0.6513], ["O", 0.6341, 0.7921, 0.579], ["O", 0.7073, 0.9539, 0.6397], ["O", 0.0612, 0.4122, 0.6825], ["Ca", 0.632, 0.0985, 0.7767], ["O", 0.5836, 0.3219, 0.7209], ["O", 0.5948, 0.604, 0.6256], ["Ca", 0.459, 0.7197, 0.6102], ["Ca", 0.2446, 0.2937, 0.8057], ["Ta", 0.3766, 0.0243, 0.945], ["O", 0.9799, 0.4954, 0.5762], ["Ta", 0.6728, 0.5236, 0.7098], ["Ca", 0.0564, 0.4592, 0.8859], ["O", 0.6702, 0.5676, 0.7527], ["O", 0.2219, 0.264, 0.6796], ["O", 0.3398, 0.4236, 0.9297], ["O", 0.685, 0.399, 0.9649], ["Ca", 0.0047, 0.9156, 0.7049], ["Ca", 0.1144, 0.6929, 0.934], ["Ca", 0.0221, 0.4226, 0.7749], ["Ta", 0.9397, 0.2287, 0.8341], ["Ca", 0.6773, 0.8534, 0.8687], ["O", 0.7306, 0.1946, 0.6774], ["Ca", 0.0784, 0.5927, 0.712], ["Ca", 0.7369, 0.6618, 0.5912], ["O", 0.5742, 0.6765, 0.9723], ["Ca", 0.7274, 0.7313, 0.9395], ["O", 0.1082, 0.8291, 0.7321], ["O", 0.0096, 0.3634, 0.7345], ["O", 0.4756, 0.4892, 0.7109], ["O", 0.3194, 0.8824, 0.9203], ["O", 0.3003, 0.6245, 0.9631]]}, "structure_after_r2scan": {"lattice_angstrom": [[9.567, 5.524, 0.0], [-9.567, 5.524, 0.0], [0.0, 0.0, 51.783]], "sites_fractional": [["Ga", 0.0038, 0.5024, 0.5424], ["Ga", 0.1746, 0.8406, 0.5433], ["Ga", 0.9865, 0.993, 0.5431], ["Ga", 0.1897, 0.3376, 0.5399], ["Ga", 0.3258, 0.6634, 0.5452], ["Ga", 0.3364, 0.1622, 0.5434], ["Ga", 0.4775, 0.4852, 0.5419], ["Ga", 0.6566, 0.8256, 0.5437], ["Ga", 0.5065, 0.0021, 0.5414], ["Ga", 0.664, 0.3482, 0.5435], ["Ga", 0.8348, 0.664, 0.5336], ["Ga", 0.8418, 0.1776, 0.5437], ["N", 0.1665, 0.6714, 0.5302], ["N", 0.3389, 0.0011, 0.529], ["N", 0.1639, 0.1568, 0.5309], ["N", 0.3353, 0.5115, 0.5269], ["N", 0.4947, 0.8287, 0.5302], ["N", 0.4946, 0.3313, 0.5291], ["N", 0.6604, 0.6577, 0.531], ["N", 0.8233, 0.9993, 0.5303], ["N", 0.6726, 0.1793, 0.5314], ["N", 0.8357, 0.4978, 0.5281], ["N", 0.0023, 0.8347, 0.5295], ["N", 0.014, 0.3373, 0.5305], ["Ga", 0.1678, 0.6678, 0.4926], ["Ga", 0.3344, 0.0002, 0.4919], ["Ga", 0.1666, 0.1648, 0.4923], ["Ga", 0.3336, 0.5026, 0.4906], ["Ga", 0.498, 0.8316, 0.4926], ["Ga", 0.4993, 0.3326, 0.4918], ["Ga", 0.6629, 0.6657, 0.4916], ["Ga", 0.8312, 0.0003, 0.4926], ["Ga", 0.6677, 0.1687, 0.4929], ["Ga", 0.8336, 0.4969, 0.4907], ["Ga", 0.0036, 0.8362, 0.4913], ["Ga", 0.002, 0.3337, 0.4924], ["N", 0.0, 0.5, 0.4793], ["N", 0.1667, 0.8333, 0.4793], ["N", 0.0, 0.0, 0.4793], ["N", 0.1667, 0.3333, 0.4793], ["N", 0.3333, 0.6667, 0.4793], ["N", 0.3333, 0.1667, 0.4793], ["N", 0.5, 0.5, 0.4793], ["N", 0.6667, 0.8333, 0.4793], ["N", 0.5, 0.0, 0.4793], ["N", 0.6667, 0.3333, 0.4793], ["N", 0.8333, 0.6667, 0.4793], ["N", 0.8333, 0.1667, 0.4793], ["Ga", 0.0, 0.5, 0.4415], ["Ga", 0.1667, 0.8333, 0.4415], ["Ga", 0.0, 0.0, 0.4415], ["Ga", 0.1667, 0.3333, 0.4415], ["Ga", 0.3333, 0.6667, 0.4415], ["Ga", 0.3333, 0.1667, 0.4415], ["Ga", 0.5, 0.5, 0.4415], ["Ga", 0.6667, 0.8333, 0.4415], ["Ga", 0.5, 0.0, 0.4415], ["Ga", 0.6667, 0.3333, 0.4415], ["Ga", 0.8333, 0.6667, 0.4415], ["Ga", 0.8333, 0.1667, 0.4415], ["N", 0.1667, 0.6667, 0.4292], ["N", 0.3333, 1.0, 0.4292], ["N", 0.1667, 0.1667, 0.4292], ["N", 0.3333, 0.5, 0.4292], ["N", 0.5, 0.8333, 0.4292], ["N", 0.5, 0.3333, 0.4292], ["N", 0.6667, 0.6667, 0.4292], ["N", 0.8333, 1.0, 0.4292], ["N", 0.6667, 0.1667, 0.4292], ["N", 0.8333, 0.5, 0.4292], ["N", 0.0, 0.8333, 0.4292], ["N", 1.0, 0.3333, 0.4292], ["Ga", 0.1667, 0.6667, 0.3914], ["Ga", 0.3333, 1.0, 0.3914], ["Ga", 0.1667, 0.1667, 0.3914], ["Ga", 0.3333, 0.5, 0.3914], ["Ga", 0.5, 0.8333, 0.3914], ["Ga", 0.5, 0.3333, 0.3914], ["Ga", 0.6667, 0.6667, 0.3914], ["Ga", 0.8333, 1.0, 0.3914], ["Ga", 0.6667, 0.1667, 0.3914], ["Ga", 0.8333, 0.5, 0.3914], ["Ga", 0.0, 0.8333, 0.3914], ["Ga", 1.0, 0.3333, 0.3914], ["N", 0.0, 0.5, 0.379], ["N", 0.1667, 0.8333, 0.379], ["N", 0.0, 0.0, 0.379], ["N", 0.1667, 0.3333, 0.379], ["N", 0.3333, 0.6667, 0.379], ["N", 0.3333, 0.1667, 0.379], ["N", 0.5, 0.5, 0.379], ["N", 0.6667, 0.8333, 0.379], ["N", 0.5, 0.0, 0.379], ["N", 0.6667, 0.3333, 0.379], ["N", 0.8333, 0.6667, 0.379], ["N", 0.8333, 0.1667, 0.379], ["Ga", 0.0, 0.5, 0.3412], ["Ga", 0.1667, 0.8333, 0.3412], ["Ga", 0.0, 0.0, 0.3412], ["Ga", 0.1667, 0.3333, 0.3412], ["Ga", 0.3333, 0.6667, 0.3412], ["Ga", 0.3333, 0.1667, 0.3412], ["Ga", 0.5, 0.5, 0.3412], ["Ga", 0.6667, 0.8333, 0.3412], ["Ga", 0.5, 0.0, 0.3412], ["Ga", 0.6667, 0.3333, 0.3412], ["Ga", 0.8333, 0.6667, 0.3412], ["Ga", 0.8333, 0.1667, 0.3412], ["N", 0.1667, 0.6667, 0.3288], ["N", 0.3333, 1.0, 0.3288], ["N", 0.1667, 0.1667, 0.3288], ["N", 0.3333, 0.5, 0.3288], ["N", 0.5, 0.8333, 0.3288], ["N", 0.5, 0.3333, 0.3288], ["N", 0.6667, 0.6667, 0.3288], ["N", 0.8333, 1.0, 0.3288], ["N", 0.6667, 0.1667, 0.3288], ["N", 0.8333, 0.5, 0.3288], ["N", 0.0, 0.8333, 0.3288], ["N", 1.0, 0.3333, 0.3288], ["H", 0.3333, 1.0, 0.3091], ["H", 0.1667, 0.1667, 0.3091], ["H", 0.3333, 0.5, 0.3091], ["H", 0.5, 0.8333, 0.3091], ["H", 0.6667, 0.6667, 0.3091], ["H", 0.6667, 0.1667, 0.3091], ["H", 0.8333, 0.5, 0.3091], ["H", 0.0, 0.8333, 0.3091], ["H", 1.0, 0.3333, 0.3091], ["Ga", 0.0072, 0.4989, 0.9974], ["Ga", 0.1722, 0.8387, 0.9989], ["Ga", 0.9836, 0.9832, 0.9968], ["Ga", 0.1629, 0.3264, 0.0016], ["Ga", 0.3296, 0.6622, 0.9981], ["Ga", 0.3301, 0.1669, 0.9994], ["Ga", 0.5099, 0.5217, 0.0001], ["Ga", 0.6609, 0.8177, 0.9994], ["Ga", 0.5019, 0.9988, 0.0005], ["Ga", 0.6666, 0.34, 0.9981], ["Ga", 0.8383, 0.6626, 0.0073], ["Ga", 0.8284, 0.1658, 0.9981], ["N", 0.1683, 0.669, 0.0114], ["N", 0.3375, 0.0038, 0.0126], ["N", 0.1568, 0.1541, 0.0113], ["N", 0.3332, 0.4991, 0.0119], ["N", 0.498, 0.8282, 0.0113], ["N", 0.4979, 0.3419, 0.0106], ["N", 0.6765, 0.6672, 0.0158], ["N", 0.8238, 0.9939, 0.0111], ["N", 0.6642, 0.1704, 0.0115], ["N", 0.8401, 0.4969, 0.0126], ["N", 0.0033, 0.8328, 0.0123], ["N", 0.9978, 0.331, 0.0124], ["Ga", 0.1667, 0.6668, 0.0492], ["Ga", 0.3342, 0.0007, 0.0499], ["Ga", 0.165, 0.1641, 0.0494], ["Ga", 0.3332, 0.5002, 0.0499], ["Ga", 0.4993, 0.8324, 0.0495], ["Ga", 0.4997, 0.3347, 0.0491], ["Ga", 0.6666, 0.6669, 0.0523], ["Ga", 0.8322, 0.9996, 0.049], ["Ga", 0.6667, 0.1673, 0.0493], ["Ga", 0.8346, 0.4972, 0.0505], ["Ga", 0.0027, 0.8359, 0.0505], ["Ga", 0.9989, 0.3331, 0.0497], ["N", 0.0, 0.5, 0.0625], ["N", 0.1667, 0.8333, 0.0625], ["N", 0.0, 0.0, 0.0625], ["N", 0.1667, 0.3333, 0.0625], ["N", 0.3333, 0.6667, 0.0625], ["N", 0.3333, 0.1667, 0.0625], ["N", 0.5, 0.5, 0.0625], ["N", 0.6667, 0.8333, 0.0625], ["N", 0.5, 0.0, 0.0625], ["N", 0.6667, 0.3333, 0.0625], ["N", 0.8333, 0.6667, 0.0625], ["N", 0.8333, 0.1667, 0.0625], ["Ga", 0.0, 0.5, 0.1003], ["Ga", 0.1667, 0.8333, 0.1003], ["Ga", 0.0, 0.0, 0.1003], ["Ga", 0.1667, 0.3333, 0.1003], ["Ga", 0.3333, 0.6667, 0.1003], ["Ga", 0.3333, 0.1667, 0.1003], ["Ga", 0.5, 0.5, 0.1003], ["Ga", 0.6667, 0.8333, 0.1003], ["Ga", 0.5, 0.0, 0.1003], ["Ga", 0.6667, 0.3333, 0.1003], ["Ga", 0.8333, 0.6667, 0.1003], ["Ga", 0.8333, 0.1667, 0.1003], ["N", 0.1667, 0.6667, 0.1127], ["N", 0.3333, 1.0, 0.1127], ["N", 0.1667, 0.1667, 0.1127], ["N", 0.3333, 0.5, 0.1127], ["N", 0.5, 0.8333, 0.1127], ["N", 0.5, 0.3333, 0.1127], ["N", 0.6667, 0.6667, 0.1127], ["N", 0.8333, 1.0, 0.1127], ["N", 0.6667, 0.1667, 0.1127], ["N", 0.8333, 0.5, 0.1127], ["N", 0.0, 0.8333, 0.1127], ["N", 1.0, 0.3333, 0.1127], ["Ga", 0.1667, 0.6667, 0.1505], ["Ga", 0.3333, 1.0, 0.1505], ["Ga", 0.1667, 0.1667, 0.1505], ["Ga", 0.3333, 0.5, 0.1505], ["Ga", 0.5, 0.8333, 0.1505], ["Ga", 0.5, 0.3333, 0.1505], ["Ga", 0.6667, 0.6667, 0.1505], ["Ga", 0.8333, 1.0, 0.1505], ["Ga", 0.6667, 0.1667, 0.1505], ["Ga", 0.8333, 0.5, 0.1505], ["Ga", 0.0, 0.8333, 0.1505], ["Ga", 1.0, 0.3333, 0.1505], ["N", 0.0, 0.5, 0.1628], ["N", 0.1667, 0.8333, 0.1628], ["N", 0.0, 0.0, 0.1628], ["N", 0.1667, 0.3333, 0.1628], ["N", 0.3333, 0.6667, 0.1628], ["N", 0.3333, 0.1667, 0.1628], ["N", 0.5, 0.5, 0.1628], ["N", 0.6667, 0.8333, 0.1628], ["N", 0.5, 0.0, 0.1628], ["N", 0.6667, 0.3333, 0.1628], ["N", 0.8333, 0.6667, 0.1628], ["N", 0.8333, 0.1667, 0.1628], ["Ga", 0.0, 0.5, 0.2006], ["Ga", 0.1667, 0.8333, 0.2006], ["Ga", 0.0, 0.0, 0.2006], ["Ga", 0.1667, 0.3333, 0.2006], ["Ga", 0.3333, 0.6667, 0.2006], ["Ga", 0.3333, 0.1667, 0.2006], ["Ga", 0.5, 0.5, 0.2006], ["Ga", 0.6667, 0.8333, 0.2006], ["Ga", 0.5, 0.0, 0.2006], ["Ga", 0.6667, 0.3333, 0.2006], ["Ga", 0.8333, 0.6667, 0.2006], ["Ga", 0.8333, 0.1667, 0.2006], ["N", 0.1667, 0.6667, 0.213], ["N", 0.3333, 1.0, 0.213], ["N", 0.1667, 0.1667, 0.213], ["N", 0.3333, 0.5, 0.213], ["N", 0.5, 0.8333, 0.213], ["N", 0.5, 0.3333, 0.213], ["N", 0.6667, 0.6667, 0.213], ["N", 0.8333, 1.0, 0.213], ["N", 0.6667, 0.1667, 0.213], ["N", 0.8333, 0.5, 0.213], ["N", 0.0, 0.8333, 0.213], ["N", 1.0, 0.3333, 0.213], ["H", 0.3333, 1.0, 0.2327], ["H", 0.1667, 0.1667, 0.2327], ["H", 0.3333, 0.5, 0.2327], ["H", 0.5, 0.8333, 0.2327], ["H", 0.6667, 0.6667, 0.2327], ["H", 0.6667, 0.1667, 0.2327], ["H", 0.8333, 0.5, 0.2327], ["H", 0.0, 0.8333, 0.2327], ["H", 1.0, 0.3333, 0.2327], ["O", 0.8916, 0.0438, 0.8481], ["O", 0.3258, 0.3795, 0.5693], ["Ca", 0.2636, 0.9007, 0.6575], ["O", 0.9253, 0.1976, 0.799], ["O", 0.3165, 0.6947, 0.7208], ["Ca", 0.0751, 0.9469, 0.6043], ["Ca", 0.6737, 0.847, 0.7239], ["O", 0.53, 0.4963, 0.8004], ["O", 0.6791, 0.4736, 0.6737], ["O", 0.1022, 0.0459, 0.7934], ["Ca", 0.8587, 0.4601, 0.8142], ["O", 0.4204, 0.2998, 0.6435], ["O", 0.8091, 0.7343, 0.8531], ["O", 0.5216, 0.6958, 0.7644], ["Ca", 0.356, 0.5382, 0.7369], ["Ca", 0.4655, 0.5675, 0.8957], ["Ca", 0.2058, 0.9851, 0.7616], ["Ca", 0.4385, 0.9261, 0.7142], ["O", 0.0261, 0.5039, 0.962], ["O", 0.5256, 0.9922, 0.5767], ["O", 0.105, 0.9838, 0.6648], ["O", 0.3383, 0.1625, 0.9638], ["O", 0.1272, 0.6726, 0.6654], ["O", 0.9424, 0.3534, 0.8476], ["O", 0.6878, 0.4544, 0.843], ["O", 0.8104, 0.6588, 0.8004], ["Ca", 0.1189, 0.3778, 0.595], ["O", 0.3964, 0.0666, 0.6859], ["Ca", 0.7809, 0.5496, 0.8836], ["O", 0.0064, 0.4343, 0.6275], ["Ta", 0.6559, 0.5945, 0.831], ["O", 0.2987, 0.5467, 0.6427], ["Ca", 0.7771, 0.9965, 0.596], ["O", 0.4304, 0.1286, 0.7698], ["Ca", 0.3648, 0.2197, 0.7109], ["O", 0.199, 0.8726, 0.5786], ["Ta", 0.4145, 0.0256, 0.6008], ["O", 0.0407, 0.3312, 0.9204], ["O", 0.7839, 0.72, 0.6999], ["Ta", 0.2248, 0.1646, 0.6492], ["O", 0.1749, 0.3045, 0.8338], ["Ca", 0.9289, 0.8943, 0.8194], ["O", 0.9143, 0.9256, 0.9634], ["Ca", 0.5745, 0.2362, 0.6615], ["Ca", 0.8004, 0.3443, 0.5994], ["Ca", 0.8325, 0.3532, 0.9407], ["O", 0.8622, 0.5163, 0.7201], ["Ta", 0.7349, 0.0102, 0.6715], ["O", 0.5717, 0.8718, 0.6856], ["O", 0.8192, 0.872, 0.7603], ["O", 0.873, 0.2061, 0.579], ["Ca", 0.452, 0.7975, 0.9331], ["O", 0.4971, 0.1686, 0.9241], ["O", 0.6706, 0.4277, 0.5763], ["Ca", 0.7775, 0.2663, 0.7215], ["Ca", 0.9899, 0.1049, 0.7622], ["O", 0.2819, 0.0489, 0.6259], ["O", 0.2511, 0.4166, 0.7762], ["O", 0.1451, 0.1077, 0.7312], ["O", 0.3813, 0.15, 0.5775], ["Ca", 0.0583, 0.2251, 0.7044], ["O", 0.1501, 0.3142, 0.9664], ["O", 0.4887, 0.9779, 0.9641], ["O", 0.2845, 0.6183, 0.5798], ["Ta", 0.1263, 0.5106, 0.6557], ["Ca", 0.5079, 0.3606, 0.9396], ["Ca", 0.583, 0.3581, 0.7663], ["Ca", 0.9312, 0.6351, 0.7604], ["Ca", 0.1192, 0.6778, 0.6017], ["O", 0.7598, 0.3334, 0.7778], ["O", 0.6173, 0.798, 0.9069], ["O", 0.5713, 0.1732, 0.6177], ["O", 0.2547, 0.5973, 0.9115], ["O", 0.6711, 0.7778, 0.8113], ["O", 0.3597, 0.8571, 0.6205], ["Ta", 0.6885, 0.7078, 0.7764], ["Ca", 0.3868, 0.5909, 0.8013], ["O", 0.521, 0.6082, 0.8517], ["O", 0.1289, 0.1973, 0.6234], ["O", 0.9309, 0.9452, 0.5764], ["O", 0.638, 0.0287, 0.7368], ["O", 0.9393, 0.5374, 0.9065], ["Ta", 0.2066, 0.4601, 0.9404], ["Ca", 0.4578, 0.4938, 0.6638], ["O", 0.0445, 0.5842, 0.7899], ["O", 0.8646, 0.0135, 0.6953], ["O", 0.8233, 0.1718, 0.9632], ["O", 0.9345, 0.7254, 0.617], ["Ca", 0.9743, 0.1335, 0.9448], ["O", 0.1866, 0.869, 0.9641], ["Ca", 0.4654, 0.3513, 0.6011], ["O", 0.6413, 0.5482, 0.9127], ["Ca", 0.7993, 0.6875, 0.6521], ["O", 0.6306, 0.7842, 0.5785], ["O", 0.7527, 0.9558, 0.6385], ["O", 0.07, 0.4163, 0.6864], ["Ca", 0.6209, 0.1011, 0.7749], ["O", 0.5952, 0.3225, 0.7224], ["O", 0.5994, 0.6001, 0.6255], ["Ca", 0.4581, 0.7081, 0.6098], ["Ca", 0.2802, 0.2619, 0.8007], ["Ta", 0.3718, 0.0249, 0.9451], ["O", 0.9857, 0.4977, 0.5769], ["Ta", 0.6919, 0.5199, 0.7094], ["Ca", 0.06, 0.4631, 0.8866], ["O", 0.6981, 0.5855, 0.7508], ["O", 0.2452, 0.2751, 0.6791], ["O", 0.3445, 0.4253, 0.9286], ["O", 0.6874, 0.3965, 0.9648], ["Ca", 0.0103, 0.9056, 0.7064], ["Ca", 0.1116, 0.6934, 0.9348], ["Ca", 0.0316, 0.3972, 0.7735], ["Ta", 0.9832, 0.2229, 0.8331], ["Ca", 0.6999, 0.8499, 0.8663], ["O", 0.7372, 0.1785, 0.6757], ["Ca", 0.0997, 0.628, 0.7108], ["Ca", 0.7471, 0.6676, 0.5918], ["O", 0.5799, 0.6771, 0.9719], ["Ca", 0.7292, 0.7391, 0.9387], ["O", 0.0947, 0.8044, 0.7337], ["O", 0.9709, 0.2715, 0.7383], ["O", 0.4976, 0.4945, 0.7099], ["O", 0.3094, 0.8842, 0.9199], ["O", 0.3065, 0.6307, 0.9624]]}, "definitions": "The barrier for holes is the channel's valence edge less the insulator's, and that for electrons is the insulator's conduction edge less the channel's. By our own rule, the glass's valence edge passes over one filled level for every 20 anions, which in oxides usually puts it 0.2 to 0.7 eV under the highest, and with nitrogen can put it further. Its conduction edge passes over up to as many empty levels that are spread over fewer than ten atoms.", "run_times": ["r²SCAN and HSE06 on the channel's crystal (4 atoms): 11 s on 16 vCPUs (Intel Xeon).", "melt, quench and vibrations of the glass with PET-MAD, 6 runs (115 atoms): 1,773 to 2,283 s each on 4 vCPUs (AMD EPYC).", "r²SCAN relaxation of the glass in the DFT code, 6 runs (115 atoms): 332 to 1,734 s each on 16 vCPUs (Intel Xeon).", "levels of the glass in the DFT code, once with HSE06 and twice with dielectric-dependent PBE0, 6 runs (115 atoms): 503 to 662 s each on 16 vCPUs (Intel Xeon).", "melt and quench of the insulator on the channel with PET-MAD, 10 runs (292 atoms): 1,267 to 3,493 s each on 16 vCPUs (AMD EPYC, Intel Xeon).", "r²SCAN relaxation of the stack in the DFT code, 10 runs (382 atoms): 546 to 2,180 s each on 16 vCPUs (Intel Xeon)."]}